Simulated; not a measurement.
{"formula": "ScNiRu2Ga4", "space_group": "R-3m", "property": "relaxed structure and formation energy", "method": {"name": "r²SCAN", "program": "dft", "known_error": "On alloys and other crystals with few anions or none in our tests, it missed measured formation enthalpies by 0.05 eV per atom and volumes by 1.5% on average. Its competing phases and elements may have used any of our builds. Put on one zero, their energies agreed within 0.13 meV per atom in nine of ten, but about one magnetic run in fifty ended in another state."}, "notes": ["A learned potential took the relaxation's first steps, and DFT finished it. No distortion of lower symmetry was looked for, except any that an order of spins or orbitals brings, so the crystal may be unstable against one.", "The hull is built from a list of measured and predicted phases of these elements, in the same method. Most of those were relaxed by a learned potential and then loosely by DFT, which in a few left the potential's cell as it was.", "In our tests the cohesive energies of 22 transition metals missed by 0.4 eV per atom on average, and a compound carries its elements' errors in proportion.", "The states at the Fermi level are averaged over about 0.1 eV.", "A label such as Ga1 counts that element's sites, in the structure's order.", "Our list of phases has no other structure of this formula, so none was compared."], "structure": {"cell": {"a": 4.191, "c": 23.009}, "sites": [["Sc", "3a", 0, 0, 0], ["Ni", "3b", 0, 0, 0.5], ["Ru", "6c", 0, 0, 0.2418], ["Ga", "6c", 0, 0, 0.1308], ["Ga", "6c", 0, 0, 0.3923]], "relaxed_in": "r²SCAN", "before_relaxation": {"source": "a calculated one from the Alexandria database", "space_group": "R-3m", "cell": {"a": 4.269, "c": 22.603}, "sites": [["Sc", "3a", 0, 0, 0], ["Ni", "3b", 0, 0, 0.5], ["Ru", "6c", 0, 0, 0.2441], ["Ga", "6c", 0, 0, 0.1302], ["Ga", "6c", 0, 0, 0.3889]]}}, "values": {"formation_energy_eV_per_atom": -0.422, "energy_above_hull_meV_per_atom": 110, "cohesive_energy_eV_per_atom": 4.5, "band_gap_eV": 0.0, "states_at_fermi_level_per_eV_per_atom": 0.31, "unenhanced_sommerfeld_coefficient_mJ_per_K2_per_mol_of_atoms": 0.72, "density_g_per_cm3": 8.32, "volume_Å3_per_atom": 14.59, "magnetic_order": "none", "dimensions_of_bonding": 3, "is_polar": false, "nearest_neighbours_Å": {"Ni–Ga": 2.48, "Ru–Ga": 2.53, "Sc–Ga": 2.77}, "neighbours": {"Sc": "8 Ga (6 at 2.77 and 2 at 3.01 Å) and 6 Ru at 3.21 Å", "Ni": "8 Ga (2 at 2.48 and 6 at 2.56 Å) and 6 Ru at 2.97 Å", "Ru": "7 Ga (3 at 2.53, 1 at 2.55 and 3 at 2.58 Å), 3 Ni at 2.97 Å and 3 Sc at 3.21 Å", "Ga1": "4 Ru (1 at 2.55 and 3 at 2.58 Å), 3 Ni at 2.56 Å, 6 Ga at 2.93 Å and 1 Sc at 3.01 Å", "Ga2": "1 Ni at 2.48 Å, 3 Ru at 2.53 Å, 3 Sc at 2.77 Å and 3 Ga at 2.93 Å"}, "lowest_mixture_of_other_formulas": [{"formula": "NiRu2Ga3", "space_group": "Cmmm", "share_of_atoms": 0.375, "formation_energy_eV_per_atom": -0.408, "structure_is_by_analogy": true}, {"formula": "ScNiGa2", "space_group": "Cmcm", "share_of_atoms": 0.25, "formation_energy_eV_per_atom": -0.686, "structure_is_from": "the Materials Project"}, {"formula": "RuGa2", "space_group": "Fddd", "share_of_atoms": 0.188, "formation_energy_eV_per_atom": -0.439, "structure_is_from": "the Materials Project"}, {"formula": "ScRuGa", "space_group": "P-62m", "share_of_atoms": 0.188, "formation_energy_eV_per_atom": -0.665, "structure_is_by_analogy": true}], "energy_above_that_mixture_meV_per_atom": 110}, "notes_on_the_results": {"notes": ["The formation energy is relative to hcp Sc (ferromagnetic in r²SCAN, unlike the real metal; the moments lower that metal by about 40 meV per Sc atom), ferromagnetic fcc Ni, hcp Ru and α-Ga.", "No lower state came from starting with parallel or opposed spins."]}, "run_times": {"relaxation_and_ground_state": ["The learned potential PET-OMat, first guess at the structure, which DFT may not use (8 atoms): 8 s on 4 vCPUs (AMD EPYC).", "r²SCAN single point, 10 runs: from 9 s (8 atoms, 338 k-points, light settings) to 34 s (16 atoms, 169 k-points, spin-polarised, light settings) on 4 vCPUs (Intel Xeon), summing to 2.9 min.", "r²SCAN single point, 2 runs (16 atoms, 196 k-points, spin-polarised, light settings): 12 to 17 s each on 16 vCPUs (AMD EPYC).", "r²SCAN relaxation (8 atoms, 392 k-points, 6 steps): 7 s on 16 vCPUs (AMD EPYC).", "r²SCAN single point with band energies (8 atoms, 400 k-points, bands at 213 k-points): 12 s on 16 vCPUs (Intel Xeon).", "Together these used 25 vCPU-minutes."]}}